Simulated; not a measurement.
{"formula": "Se", "space_group": "P3_221", "property": "the electronic and static permittivities, Born charges and optical vibrations at Γ", "method": {"name": "the dielectric response, starting from the crystal as relaxed in r²SCAN0", "program": "our DFT code", "run_in": "r²SCAN0", "as_run": ["Our DFT code calculated the response to a field and the vibrations at Γ by perturbation theory in r²SCAN0, for the relaxed crystal."], "by_quantity": ["birefringence: r²SCAN0, of the electrons alone, at long wavelengths; in size", "refractive index: r²SCAN0, of the electrons alone, at long wavelengths"], "in_general": "Perturbation theory gives the electronic permittivity and, except in most magnets, the Born charges. Where it can't take the ground state's functional, another stands in. Harmonic vibrations give the ions' part. Against measurements, r²SCAN's electronic permittivity was typically 5% off (HSE06's 2%), at worst 31% high or 66% low, and the top frequency 3%. Across 120 crystals, r²SCAN's static permittivity was typically 4% off below 20, and 21% above. Our DFT code gives the electrons' response and force constants. A repeat uses VASP. Our own scripts take slopes where runs give only forces or Berry phases, impose symmetry and sum rules, find the modes, and apply Gonze and Lee's formulas."}, "notes": ["Our DFT code calculated the response to a field and the vibrations at Γ by perturbation theory in r²SCAN0, for the relaxed crystal."], "values": {"electronic_permittivity": 5.64, "static_permittivity": 5.8, "refractive_index": 2.374, "birefringence": 0.716, "lowest_optical_vibration_at_Γ_in_cm⁻¹": 82, "highest_vibration_at_Γ_without_the_longitudinal_shift_in_cm⁻¹": 275, "highest_vibration_at_Γ_with_the_longitudinal_shift_in_cm⁻¹": 275}, "structure": {"cell": {"a": 4.683, "c": 4.873}, "sites": [["Se", "3a", 0.2074, 0, "2/3"]], "relaxed_in": "r²SCAN0", "starting_structure": "a measured one from the Crystallography Open Database"}, "notes_on_the_results": {"notes": ["Electronic permittivity ε∞, with the ions held: 4.46 in the plane of a and b and 7.99 along c, with a mean of 5.64. Well below the gap and above the vibrations, the mean gives a refractive index of 2.374, and the birefringence is 0.716, with the higher index for a field along c.", "Born charges in e, as means over directions: Se 0.00 (principal values −0.49, +0.20 and +0.28).", "Static permittivity, with the ions free and the cell held: 4.59 in the plane of a and b and 8.29 along c, with a mean of 5.82. Of the 0.19 that the ions add to the mean, 0.10 comes from the vibration at 82 cm⁻¹ (kinetic energy 100% Se) and 0.09 from that at 140 cm⁻¹ (100% Se). The polar vibrations' mean frequency, weighted by what each adds and taken over inverse squares, is 99 cm⁻¹.", "Optical vibrations at Γ, without the longitudinal shift, in cm⁻¹: 82*, 140* (×2), 259* (×2), 275. Those marked * are infrared-active. With the field that a long polar wave brings, the polar vibrations reach 259 cm⁻¹ at most, so the highest frequency is still the 275 of one that isn't polar."]}, "run_times": {"this_calculation": ["Our DFT code, r²SCAN0 DFPT Γ-point phonons with their ground state (3 atoms, 180 k-points): 3.3 min on 16 vCPUs (AMD EPYC).", "Our DFT code, r²SCAN0 single point (3 atoms, 4×4×4 k-mesh): 7 s on 16 vCPUs (AMD EPYC).", "Our DFT code, r²SCAN0 DFPT permittivity and Born charges with their ground state, 2 runs (3 atoms): 71 s (4×4×4 k-mesh) and 3.1 min (180 k-points) on 16 vCPUs (AMD EPYC).", "Together these used 2.0 vCPU-hours."]}}